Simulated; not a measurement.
{"formula": "Rb3Sc2NpTe6", "space_group": "C2/m", "property": "refractive index and optical absorption", "method": {"name": "r²SCAN+rVV10 by independent particles, moved to HSE06's gap, without excitons, local fields, phonons or spin–orbit coupling", "program": "dft", "known_error": "We have no test on magnets, and in our tests on 54 other crystals with direct gaps over 1.2 eV, it missed the refractive index measured below the gap by 3% on average."}, "notes": ["In a magnet one shift for all transitions is crude, and those within an ion's own shell, which colour many such crystals, are missing. Its magnetic order, with its orbitals, has less symmetry than the given structure, and so adds to any difference between polarisations. Domains, or warmth, would average that part out. With Np, spin–orbit coupling could lower the edge by anything from almost nothing to about 1.2 eV, and no value from this spectrum is corrected for that. If p, d or f levels of Np and Te form a band edge, spin–orbit coupling mixes them, which can brighten a weak or forbidden transition, though not one that parity forbids, and can shrink the spread between polarisations. r²SCAN+rVV10 misplaces the f levels of Np, so the transitions from or to them are unreliable.", "Spin–orbit coupling, which is left out, splits a partly filled f shell, and may change the gap and this spectrum markedly.", "The onsets share the error of HSE06's gap. We have no test on such magnets, and in our tests on four magnetic dioxides of actinides HSE06 missed the measured gap by 0.3 eV on average.", "The remaining notes are on the crystal's structure and ground state.", "A partly filled 5f shell has several states in r²SCAN, and a calculation can end in one that is up to 0.1 eV per atom above the lowest, with another gap and another ranking of the magnetic orders.", "The ground state's moments on neptunium are the spins alone, without the orbital moments that spin–orbit coupling brings. The real moments on neptunium, and their order, may be quite different, or they may vanish.", "With moments on an open 5f shell, the gap in r²SCAN+rVV10 was typically one to two thirds of HSE06's in our tests, both without spin–orbit coupling, which may narrow them.", "With spin–orbit coupling a gap in r²SCAN+rVV10 is usually too narrow, so it needn't be nearer the real one than the gap without.", "r²SCAN+rVV10 can choose the wrong magnetic order, or give one to a crystal that really has none."], "caution": "The crystal's structure or ground state is in some doubt; see the notes after the results.", "structure": {"cell": {"a": 7.629, "b": 13.232, "c": 8.789, "beta": 106.93}, "sites": [["Rb", "2a", 0, 0, 0], ["Rb", "4g", 0, 0.3392, 0], ["Sc", "4h", 0, 0.1675, 0.5], ["Np", "2d", 0, 0.5, 0.5], ["Te", "4i", 0.2139, 0, 0.6944], ["Te", "8j", 0.241, 0.3245, 0.6969]], "relaxed_in": "r²SCAN+rVV10", "starting_structure": "a calculated one from the Alexandria database"}, "values": {"refractive_index_at_long_wavelengths": 2.57, "electronic_permittivity": 6.58, "refractive_index_at_589_nm": 3.14, "refractive_index_at_589_nm_by_polarisation": {"perpendicular to the ab plane": 2.67, "at 16° from a": 3.21, "at 16° from b": 3.5}, "birefringence_at_long_wavelengths": 0.28, "birefringence_at_589_nm": 0.829, "abbe_number": null, "onset_of_direct_absorption_at_1_per_μm_eV": 1.89, "onset_above_band_gap_eV": 0.27, "onset_of_direct_absorption_at_10_per_μm_eV": 2.2, "direct_absorption_at_589_nm_per_μm": 6.2, "efficiency_of_an_ideal_solar_cell_0.5_μm_thick_by_direct_absorption_percent": 22.4}, "ground_state": {"method": "r²SCAN+rVV10", "program": "dft", "energy_above_hull_meV_per_atom": 11, "magnetic_order": "antiferromagnetic"}, "notes_on_the_results": {"notes": ["Every transition is moved up by 0.70 eV, which makes the least direct gap 1.73 eV, as in HSE06. The band gap in HSE06 is 1.62 eV, and without phonons nothing is absorbed between the two.", "The transition across r²SCAN+rVV10's least direct gap is weak: its Kane energy 2|p|²/m is 0.11 eV, as a mean over polarisations. The first transition at that point whose mean Kane energy is 1 eV or more lies 1.33 eV higher.", "Some polarisation reaches 1 per μm at 1.77 eV, and at 2.09 eV all of them do, a spread of 0.32 eV. The first polarisation lies at 41° from a and the last at 28° from c, 83° apart.", "Up to 9 eV, the mean ε₂, smoothed by 0.1 eV, has peaks of 3.5 at 2.3 eV, 8.3 at 3.3 eV, 6.6 at 4.6 eV and 6.8 at 7.2 eV.", "Light of 589 nm lies above the direct gap, so the index there is the real part of a complex one, which we haven't tested and which can change fast with the wavelength. The mean index doesn't rise from 656 nm to 486, where it is 2.99 and 2.65, so it has no Abbe number.", "Sunlight (AM1.5G) offers 24.7 mA/cm² above the band gap of 1.62 eV, of which a film 500 nm thick on a mirror, with no reflection at its front, absorbs 18.5 by direct transitions. With only the radiative loss of a perfect absorber with that gap, a film's efficiency would be 22.4%.", "The remaining notes are on the crystal's structure and ground state.", "In its magnetic order, a distortion strains the crystal by up to 0.2%, which is averaged out in the structure that is given.", "The ground state's band edges weren't searched for again with spin–orbit coupling, so its gap with that may be too wide."]}, "run_times": {"this_property": ["HSE06 single point with band energies, 2 runs (24 atoms, 8 k-points, bands at 6 k-points, spin-polarised): 34 to 89 min each on 32 vCPUs (Intel Xeon).", "PBEsol+U single point, 2 runs (24 atoms, 4 k-points, spin-polarised): 63 s to 8.3 min each on 4 vCPUs (Intel Xeon).", "PBEsol+U search for the lowest filling of the orbitals (24 atoms, 4 k-points, spin-polarised, light settings): 16 min on 4 vCPUs (Intel Xeon).", "r²SCAN+rVV10 single point with independent-particle optics, with its SCF unconverged, 4 runs (24 atoms, 60 k-points, spin-polarised): from 10 min (1 k-point for the optics, 84 empty bands) to 27 min (188 empty bands) on 16 vCPUs (Intel Xeon), summing to 70 min.", "r²SCAN+rVV10 single point with independent-particle optics, 2 runs (24 atoms, 60 k-points, spin-polarised): 36 min (1 k-point for the optics, 84 empty bands) and 2.2 h (188 empty bands, k·p interpolation between the k-points) on 32 vCPUs (Intel Xeon).", "Together these used 176 vCPU-hours."]}}